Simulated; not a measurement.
{"formula": "ThGeO4", "space_group": "I4_1/a", "property": "refractive index and optical absorption", "method": {"name": "r²SCAN by independent particles, moved to HSE06's gap, without excitons, local fields, phonons or spin–orbit coupling", "program": "dft", "known_error": "In our tests on 54 crystals with direct gaps over 1.2 eV, it missed the refractive index measured below the gap by 3% on average, while Abbe numbers were about a quarter too high, and absorption near the edge was often only half the measured."}, "notes": ["The onsets share the error of HSE06's gap. In our tests on 19 crystals other than halides to which it gave over 6 eV, HSE06 missed the measured gap, mostly an edge of absorption, by 0.65 eV on average, and was usually too narrow.", "The remaining notes are on the crystal's structure and ground state.", "The gap in r²SCAN is typically 20 to 30% too narrow, by our tests."], "values": {"refractive_index_at_long_wavelengths": 1.94, "electronic_permittivity": 3.78, "refractive_index_at_589_nm": 1.97, "birefringence_at_long_wavelengths": 0.0, "birefringence_at_589_nm": 0.001, "abbe_number": 51, "onset_of_direct_absorption_at_1_per_μm_eV": 6.14, "onset_above_band_gap_eV": 0.06, "onset_of_direct_absorption_at_10_per_μm_eV": 6.62, "direct_absorption_at_589_nm_per_μm": 0, "efficiency_of_an_ideal_solar_cell_0.5_μm_thick_by_direct_absorption_percent": 0.0}, "measured": ["Measured on ThGeO4 (I41/amd): refractive index 1.954 (at 589 nm, along c, polarizing microscope)."], "structure": {"origin_choice": 2, "cell": {"a": 5.152, "c": 11.546}, "sites": [["Th", "4a", 0, 0.25, 0.125], ["Ge", "4b", 0, 0.25, 0.625], ["O", "16f", 0.1486, 0.0044, 0.2962]], "relaxed_in": "r²SCAN", "starting_structure": "a calculated one from the Materials Project"}, "ground_state": {"method": "r²SCAN", "program": "dft", "energy_above_hull_meV_per_atom": 0, "magnetic_order": "none"}, "notes_on_the_results": {"notes": ["Every transition is moved up by 1.20 eV, which makes the least direct gap 6.08 eV, as in HSE06. That is also its band gap.", "The transition across r²SCAN's least direct gap, at Γ, is allowed: its Kane energy 2|p|²/m is 1.42 eV, as a mean over polarisations (2.1 across c and 0.00 along c). That is summed over the 2 transitions within about 0.03 eV of the lowest. Another strong transition lies only 0.09 eV higher, and isn't counted.", "The polarisations' onsets lie close together: their spread, from where one reaches 1 per μm to where all do, is 0.06 eV.", "Up to 13 eV, the mean ε₂, smoothed, has peaks of 4.8 at 8.4 eV and 5.1 at 11.0 eV."]}, "run_times": {"this_property": ["HSE06 single point with band energies (12 atoms, 32 k-points, bands at 5 k-points): 10 s on 16 vCPUs (AMD EPYC).", "r²SCAN single point with independent-particle optics, 2 runs (12 atoms, 128 k-points): 11 s (1 k-point for the optics, 47 empty bands) and 3.3 min (59 empty bands) on 4 vCPUs (AMD EPYC).", "Together these used 17 vCPU-minutes."]}}